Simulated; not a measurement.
{"formula": "ScNiP", "space_group": "Pnma", "property": "vacancy", "of": {"defect": "Sc vacancy", "charge": 0}, "method": {"name": "r²SCAN supercell, relaxed in a fixed cell", "program": "dft", "known_error": "In 25 pure metals the vacancy's energy was 0.3 eV from the measured one on average and up to 1.1 eV off; no alloy or metallic compound was checked, and of magnetic compounds only two oxides, whose O vacancies were 0.3 and 0.9 eV too high."}, "notes": ["It is in a supercell of 48 atoms that repeats every 9.5 Å.", "In the compound the chemical potential of Sc is at most its element's, and wherever it is lower, the vacancy costs less by as much."], "caution": "Some of these results are doubtful; see the notes after them.", "values": {"formation_energy_with_its_atom_put_in_its_element_eV": 3.62, "the_same_with_no_atom_moved_eV": 3.82, "element_as": "hcp Sc (space group P6_3/mmc, ferromagnetic in r²SCAN, unlike the real metal; the moments lower that metal by about 40 meV per Sc atom)", "change_of_net_moment_muB": 0.0}, "structure": {"cell": {"a": 6.327, "b": 3.73, "c": 7.034}, "sites": [["Sc", "4c", 0.0198, 0.25, 0.1858], ["Ni", "4c", 0.1401, 0.25, 0.5608], ["P", "4c", 0.2668, 0.25, 0.8826]], "relaxed_in": "r²SCAN", "starting_structure": "a calculated one from the Materials Project"}, "ground_state": {"method": "r²SCAN", "program": "dft", "energy_above_hull_meV_per_atom": 0, "magnetic_order": "none"}, "notes_on_the_results": {"notes": ["Relaxing moves the nearest atoms: 5 P by 0.02 Å inwards on average; 6 Ni by 0.01 Å outwards on average.", "The defect shifts the Fermi level of so small a cell, so the energy can lie 0.5 eV above a lone defect's.", "A learned potential (PET-OMat) gave DFT its first guess, and found no other low minimum by pushing the atoms around this vacancy.", "The remaining notes are on the crystal's structure and ground state.", "The ground state's bands, in r²SCAN, touch or overlap only slightly, and that functional can close a real gap."]}, "run_times": {"this_property": ["The learned potential PET-OMat, relaxations of a supercell with a vacancy (47 atoms, 1 defect position): 22 s on 16 vCPUs (AMD EPYC).", "r²SCAN relaxation in a fixed cell, 2 runs (3×3×3 k-mesh, 4 steps): 22 s (48 atoms) and 23 s (47 atoms) on 16 vCPUs (AMD EPYC).", "r²SCAN single point, 4 runs (47 atoms): from 16 s (3×3×3 k-mesh) to 3.9 min (6×6×6 k-mesh) on 16 vCPUs, summing to 6.3 min.", "r²SCAN single point, 2 runs (12 atoms): 11 s (108 k-points) and 45 s (864 k-points) on 4 vCPUs (Intel Xeon 6975P-C).", "Together these used 2.0 vCPU-hours.", "Its runs, timed or not, include those on the perfect crystal, but not any shared ones behind its element's energy."]}}